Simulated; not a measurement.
{"formula": "Sr(SeH)I", "space_group": "P6_3mc", "property": "band gap", "method": {"name": "HSE06, without phonons or spin–orbit coupling, but for the values that name the coupling", "program": "dft", "known_error": "In our tests on crystals other than halides to which it gave 4 to 6 eV, HSE06 missed 14 measured band gaps by 0.4 eV on average, nearly always too narrow, and 28 edges of absorption by as much, either way."}, "notes": ["The change that spin–orbit coupling makes to the gap is from HSE06 made self-consistent with it."], "caution": "The crystal's structure or ground state is in some doubt; see the notes after the results.", "structure": {"cell": {"a": 5.036, "c": 11.39}, "sites": [["Sr", "2b", "1/3", "2/3", 0], ["H", "2a", 0, 0, 0.2103], ["Se", "2a", 0, 0, 0.0822], ["I", "2b", "1/3", "2/3", 0.3324]], "relaxed_in": "r²SCAN+rVV10", "starting_structure": "a calculated one, made by putting other elements into a structure from the Materials Project or the Crystallography Open Database and relaxing it with the learned potential PET-OMat"}, "values": {"band_gap_eV": 4.37, "gap_type": "direct", "valence_top_at": "M", "conduction_bottom_at": "M", "least_direct_gap_eV": 4.37, "band_gap_with_spin_orbit_eV": 4.24, "gap_type_with_spin_orbit": "indirect, but nearly direct", "least_direct_gap_with_spin_orbit_eV": 4.27}, "ground_state": {"method": "r²SCAN+rVV10", "program": "dft", "energy_above_hull_meV_per_atom": 35, "band_gap_eV": 3.74, "band_gap_with_spin_orbit_eV": 3.63, "magnetic_order": "none"}, "notes_on_the_results": {"notes": ["The remaining notes are on the crystal's structure and ground state.", "The crystal's strongest bonds, judged by their lengths, formed layers before its relaxation, and now form a three-dimensional network."]}, "run_times": {"this_property": ["HSE06 single point with band energies (8 atoms, 32 k-points, bands at 2 k-points): 22 s on 16 vCPUs (AMD EPYC).", "HSE06 single point (8 atoms, 32 k-points): 12 s on 16 vCPUs (Intel Xeon).", "HSE06+SOC single point (8 atoms, 32 k-points): 1.9 min on 16 vCPUs (Intel Xeon).", "Together these used 39 vCPU-minutes."]}}